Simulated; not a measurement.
{"formula": "V12IrSn3", "space_group": "Pmmm", "property": "Mössbauer parameters", "of": {"nucleus": "119Sn"}, "method": {"name": "r²SCAN", "program": "dft", "known_error": "In our tests its isomer shifts missed 27 measured ones by 0.12 mm/s on average, and its splittings were typically a quarter off, and too large for tin(II)."}, "notes": ["The parameters are for atoms at rest. Velocities are for the γ ray of 23.87 keV. The splitting has the sign of eQVzz, for the excited level's tabulated quadrupole moment Q of −132 mb (Stone, IAEA, INDC(NDS)-0833, 2021). A site's number counts its element's sites in the structure's order.", "The hyperfine field rests on the calculated magnetic order, leaves out its orbital and dipolar parts, and isn't given as a value. At Sb in Pd₂MnSb it was 15% too large (Phys. Rev. C 13, OSTI 7362589).", "The isomer shift is against CaSnO₃ or SnO₂, from the density at the nucleus by a straight line that is fitted to the measured shifts of 27 sites. How well it ranks similar crystals hasn't been tested.", "Spin–orbit coupling is left out, which can move the gradients at and beside Ir and Sn. In our tests it moved some heavy elements' by next to nothing, and Bi's in Bi₂Se₃ by over half.", "The gradients are those of the magnetic state, whose order, uneven filling of the orbitals or slight distortion can give a site a gradient or an asymmetry that the structure's symmetry forbids.", "The remaining notes are on the crystal's structure and ground state.", "r²SCAN can give a metal moments that are too large, or that the real one lacks, and can choose the wrong order."], "caution": "The crystal's structure or ground state is in some doubt; see the notes after the results.", "values": {"sites": {"Sn1": {"isomer_shift_mm_per_s": 1.44, "quadrupole_splitting_mm_per_s": -0.34, "Vzz_1e21_V_per_m2": 4.04, "asymmetry": 0.33, "Vzz_axis": "along c", "contact_hyperfine_field_T": null}, "Sn2": {"isomer_shift_mm_per_s": 1.46, "quadrupole_splitting_mm_per_s": -0.09, "Vzz_1e21_V_per_m2": 1.07, "asymmetry": 0.02, "Vzz_axis": "at 51° to its shortest bond (to V)", "contact_hyperfine_field_T": null}}, "mean_isomer_shift_mm_per_s": 1.45}, "structure": {"cell": {"a": 4.912, "b": 4.908, "c": 9.835}, "sites": [["V", "2m", 0, 0.2605, 0], ["V", "2n", 0, 0.248, 0.5], ["V", "2s", 0.5, 0, 0.1146], ["V", "2s", 0.5, 0, 0.3692], ["V", "4x", 0.2566, 0.5, 0.2395], ["Ir", "1f", 0.5, 0.5, 0], ["Sn", "1h", 0.5, 0.5, 0.5], ["Sn", "2q", 0, 0, 0.2487]], "relaxed_in": "r²SCAN", "starting_structure": "a calculated one from the Alexandria database"}, "ground_state": {"method": "r²SCAN", "program": "dft", "energy_above_hull_meV_per_atom": 40, "magnetic_order": "antiferromagnetic"}, "notes_on_the_results": {"notes": ["At Sn1 the calculation gives a contact hyperfine field of zero.", "At Sn2 the calculation gives a contact hyperfine field of zero.", "By Löwdin's projections, Sn1's valence shell holds 1.34 s and 3.43 p electrons, of which the p orbital along the axis of Vzz holds 1.13 electrons, and the two across it 1.15 each on average; Sn2's valence shell holds 1.33 s and 3.38 p electrons, of which the p orbital along the axis of Vzz holds 1.12 electrons, and the two across it 1.13 each on average. These counts move charge from anions to cations, so they compare only between sites with like neighbours, and to about 0.03 electron. In our tests an imbalance of under 0.2 electron followed the gradient poorly. In a few test crystals an s electron was worth about +3.6 mm/s of shift, and a p electron −0.4.", "The remaining notes are on the crystal's structure and ground state.", "In its magnetic order, a distortion shifts atoms by up to 0.01 Å, which is averaged out in the structure that is given."]}, "run_times": {"this_property": ["r²SCAN single point with electric field gradients, 2 runs (32 atoms, spin-polarised): 2.9 min (108 k-points) and 4.9 min (224 k-points) on 16 vCPUs (AMD EPYC).", "r²SCAN single point (32 atoms, 192 k-points, spin-polarised): 4.8 min on 16 vCPUs (AMD EPYC).", "Together these used 3.4 vCPU-hours."]}}